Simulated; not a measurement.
{"series": "Guests on Zn's site in ZnSe (F-43m)", "what_changes": "the guest", "about": "These values are gathered from the members' own records, and the series may have further members that aren't given here. A pair of members is compared in the methods that have both. The methods disagree on it if two put it in opposite orders, each by more than any stated margin, and it's otherwise too close to tell if one is within that margin. Signs are counted likewise. A percentage is null where the mean size is within the margin. Agreement between methods doesn't show that they're right.", "quantities": [{"quantity": "the donor level, at which it stops being positive, in eV below the conduction-band bottom", "methods_and_checks": ["Each member is one guest atom in a supercell at one k-point, corrected for the cell's size, and usually by a larger cell in r²SCAN, which in narrow gaps has four. With VASP its structures were searched for in PBEsol and relaxed in r²SCAN, with rVV10 where that is named. The hybrids HSE06 and DD-RSH-CAM, in our DFT code, start mainly from those and from each other's, and r²SCAN's levels are set against HSE06's band edges, so the three aren't independent. Spin–orbit coupling is left out. Where an element has several sites, members may be on different ones. A value that isn't settled is left out, and the members' own records have further doubts. On 104 measured levels r²SCAN was 14% of the gap off on average, which passed our mark. It missed on 3d metals on a site and in Ge. On 105 measured levels HSE06 was 13% of the gap off on average, which passed our mark. It missed on 3d metals on a site, on interstitials and in Ge. On 98 measured levels DD-RSH-CAM was 16% of the gap off on average, which passed our mark. It missed on 3d metals on a site, on interstitials, in Ge, on single acceptors, on interstitial hydrogen and on 3d metals. The tests of the method as it's run here weren't blind: the calculation, and our rules for which values count, were refined after results on those cases had been seen, though nothing was fitted to them. In earlier blind tests against measurement, all three passed our mark on hydrogen and missed it on single donors, and r²SCAN passed it on 3d metals and missed it on single acceptors. A level in the gap is never negative, so the tally of signs says nothing here."], "members": [{"member": "Li", "note": "It is (+1/−1) in DD-RSH-CAM. None was found in r²SCAN and HSE06.", "DD-RSH-CAM": 2.87}, {"member": "Be", "note": "None was found in each method."}, {"member": "B", "note": "It is (+1/−1) in DD-RSH-CAM. A hydrogen-like model gives it in r²SCAN and HSE06.", "r²SCAN": 0.02, "HSE06": 0.02, "DD-RSH-CAM": 0.1}, {"member": "C", "note": "It is (+1/−1) in HSE06.", "r²SCAN": 1.23, "HSE06": 1.03, "DD-RSH-CAM": 1.32}, {"member": "Na", "note": "None was found in HSE06. None is counted, though there may be one, in r²SCAN. It isn't settled in DD-RSH-CAM."}, {"member": "Mg", "note": "None was found in each method."}, {"member": "Al", "note": "A hydrogen-like model gives it in each method.", "r²SCAN": 0.02, "HSE06": 0.02, "DD-RSH-CAM": 0.02}, {"member": "Si", "note": "It is (+2/0) in HSE06 and DD-RSH-CAM.", "r²SCAN": 0.63, "HSE06": 0.61, "DD-RSH-CAM": 0.91}, {"member": "P", "r²SCAN": 0.95, "HSE06": 0.88, "DD-RSH-CAM": 1.21}, {"member": "K", "note": "It isn't settled in r²SCAN.", "HSE06": 1.97, "DD-RSH-CAM": 2.32}, {"member": "Ca", "note": "None was found in each method."}, {"member": "Sc", "note": "A hydrogen-like model gives it in HSE06. It rests on a trapped carrier's orbital in r²SCAN.", "r²SCAN": 0.14, "HSE06": 0.02, "DD-RSH-CAM": 0.14}, {"member": "Ti", "r²SCAN": 0.94, "HSE06": 1.04, "DD-RSH-CAM": 1.51}, {"member": "Cr", "r²SCAN": 1.6, "HSE06": 1.93, "DD-RSH-CAM": 2.67}, {"member": "Mn", "note": "None was found in HSE06 and DD-RSH-CAM. None is counted, though there may be one, in r²SCAN."}, {"member": "Fe", "r²SCAN": 1.66, "HSE06": 2.12, "DD-RSH-CAM": 2.48}, {"member": "Co", "note": "None was found in HSE06 and DD-RSH-CAM. None is counted, though there may be one, in r²SCAN."}, {"member": "Ni", "note": "None was found in HSE06 and DD-RSH-CAM.", "r²SCAN": 2.15}, {"member": "Cu", "note": "None is counted, though there may be one, in each method."}, {"member": "Ga", "note": "It is (+1/−1) in DD-RSH-CAM. A hydrogen-like model gives it in HSE06. It isn't settled in r²SCAN.", "HSE06": 0.02, "DD-RSH-CAM": 0.09}, {"member": "Ge", "r²SCAN": 1.15, "HSE06": 1.11, "DD-RSH-CAM": 1.37}, {"member": "As", "r²SCAN": 0.78, "HSE06": 0.74, "DD-RSH-CAM": 1.09}, {"member": "Sr", "note": "None is counted, though there may be one, in r²SCAN. At a charge of +1 the larger supercell gave no usable energy for its lowest state."}, {"member": "Y", "note": "A hydrogen-like model gives it in each method.", "r²SCAN": 0.02, "HSE06": 0.02, "DD-RSH-CAM": 0.02}, {"member": "Zr", "r²SCAN": 0.26, "HSE06": 0.2, "DD-RSH-CAM": 0.54}, {"member": "Nb", "r²SCAN": 0.19, "HSE06": 0.23, "DD-RSH-CAM": 0.58}, {"member": "Mo", "r²SCAN": 0.79, "HSE06": 0.9, "DD-RSH-CAM": 1.31}, {"member": "Ru", "r²SCAN": 1.3, "HSE06": 1.46, "DD-RSH-CAM": 2.28}, {"member": "Rh", "r²SCAN": 1.9, "HSE06": 2.15, "DD-RSH-CAM": 2.8}, {"member": "Pd", "r²SCAN": 1.93, "HSE06": 2.12, "DD-RSH-CAM": 2.62}, {"member": "Ag", "note": "None is counted, though there may be one, in each method."}, {"member": "Cd", "note": "None was found in each method."}, {"member": "In", "note": "It is (+1/−1) in DD-RSH-CAM. A hydrogen-like model gives it in r²SCAN and HSE06.", "r²SCAN": 0.02, "HSE06": 0.02, "DD-RSH-CAM": 0.04}, {"member": "Sn", "r²SCAN": 0.92, "HSE06": 0.92, "DD-RSH-CAM": 1.27}, {"member": "Sb", "r²SCAN": 0.6, "HSE06": 0.57, "DD-RSH-CAM": 0.91}, {"member": "Ba", "note": "It rests on a trapped carrier's orbital in r²SCAN.", "r²SCAN": 2.07, "HSE06": 2.24, "DD-RSH-CAM": 2.57}, {"member": "La", "note": "A hydrogen-like model gives it in each method.", "r²SCAN": 0.02, "HSE06": 0.02, "DD-RSH-CAM": 0.02}, {"member": "Gd", "note": "A hydrogen-like model gives it in each method. Its 4f electrons are held in the core.", "r²SCAN": 0.02, "HSE06": 0.02, "DD-RSH-CAM": 0.02}, {"member": "Er", "note": "A hydrogen-like model gives it in each method. Its 4f electrons are held in the core.", "r²SCAN": 0.02, "HSE06": 0.02, "DD-RSH-CAM": 0.02}, {"member": "Hf", "note": "It isn't settled in r²SCAN and HSE06.", "DD-RSH-CAM": 0.2}, {"member": "Ta", "note": "It isn't settled in r²SCAN and HSE06.", "DD-RSH-CAM": 0.32}, {"member": "W", "r²SCAN": 0.46, "HSE06": 0.52, "DD-RSH-CAM": 0.9}, {"member": "Re", "r²SCAN": 0.75, "HSE06": 0.94, "DD-RSH-CAM": 1.62}, {"member": "Ir", "r²SCAN": 1.62, "HSE06": 1.76, "DD-RSH-CAM": 2.3}, {"member": "Pt", "r²SCAN": 1.76, "HSE06": 1.89, "DD-RSH-CAM": 2.33}, {"member": "Au", "note": "None is counted, though there may be one, in r²SCAN.", "HSE06": 2.25, "DD-RSH-CAM": 2.68}, {"member": "Pb", "r²SCAN": 1.46, "HSE06": 1.44, "DD-RSH-CAM": 1.74}, {"member": "Bi", "note": "It rests on a trapped carrier's orbital in r²SCAN.", "r²SCAN": 0.51, "HSE06": 0.37, "DD-RSH-CAM": 0.73}]}, {"quantity": "the acceptor level, at which it turns negative, in eV above the valence-band top", "methods_and_checks": ["Each member is one guest atom in a supercell at one k-point, corrected for the cell's size, and usually by a larger cell in r²SCAN, which in narrow gaps has four. With VASP its structures were searched for in PBEsol and relaxed in r²SCAN, with rVV10 where that is named. The hybrids HSE06 and DD-RSH-CAM, in our DFT code, start mainly from those and from each other's, and r²SCAN's levels are set against HSE06's band edges, so the three aren't independent. Spin–orbit coupling is left out. Where an element has several sites, members may be on different ones. A value that isn't settled is left out, and the members' own records have further doubts. On 104 measured levels r²SCAN was 14% of the gap off on average, which passed our mark. It missed on 3d metals on a site and in Ge. On 105 measured levels HSE06 was 13% of the gap off on average, which passed our mark. It missed on 3d metals on a site, on interstitials and in Ge. On 98 measured levels DD-RSH-CAM was 16% of the gap off on average, which passed our mark. It missed on 3d metals on a site, on interstitials, in Ge, on single acceptors, on interstitial hydrogen and on 3d metals. The tests of the method as it's run here weren't blind: the calculation, and our rules for which values count, were refined after results on those cases had been seen, though nothing was fitted to them. In earlier blind tests against measurement, all three passed our mark on hydrogen and missed it on single donors, and r²SCAN passed it on 3d metals and missed it on single acceptors. A level in the gap is never negative, so the tally of signs says nothing here."], "members": [{"member": "Li", "note": "It is (+1/−1) in DD-RSH-CAM. A hydrogen-like model gives it in r²SCAN and HSE06.", "r²SCAN": 0.11, "HSE06": 0.11, "DD-RSH-CAM": 0.21}, {"member": "Be", "note": "None was found in each method."}, {"member": "B", "note": "It is (+1/−1) in DD-RSH-CAM. None was found in r²SCAN and HSE06.", "DD-RSH-CAM": 2.98}, {"member": "C", "note": "It is (+1/−1) in HSE06.", "r²SCAN": 1.23, "HSE06": 1.39, "DD-RSH-CAM": 1.88}, {"member": "Na", "note": "A spread carrier makes it less sure in HSE06. It isn't settled in r²SCAN and DD-RSH-CAM.", "HSE06": 0.31}, {"member": "Mg", "note": "None was found in each method."}, {"member": "Al", "note": "None was found in each method."}, {"member": "Si", "note": "None is counted, though there may be one, in each method."}, {"member": "P", "r²SCAN": 2.03, "HSE06": 2.07, "DD-RSH-CAM": 2.46}, {"member": "K", "note": "It rests on a trapped carrier's orbital in r²SCAN.", "r²SCAN": 0.82, "HSE06": 0.6, "DD-RSH-CAM": 0.94}, {"member": "Ca", "note": "None was found in each method."}, {"member": "Sc", "note": "None is counted, though there may be one, in each method."}, {"member": "Ti", "note": "None was found in each method."}, {"member": "Cr", "r²SCAN": 2.03, "HSE06": 2.14, "DD-RSH-CAM": 2.78}, {"member": "Mn", "note": "None was found in HSE06 and DD-RSH-CAM. None is counted, though there may be one, in r²SCAN."}, {"member": "Fe", "note": "None was found in HSE06 and DD-RSH-CAM.", "r²SCAN": 2.38}, {"member": "Co", "note": "None was found in HSE06 and DD-RSH-CAM."}, {"member": "Ni", "note": "None was found in DD-RSH-CAM.", "r²SCAN": 1.84, "HSE06": 1.8}, {"member": "Cu", "note": "It rests on a trapped carrier's orbital in r²SCAN.", "r²SCAN": 1.12, "HSE06": 0.68, "DD-RSH-CAM": 1.63}, {"member": "Ga", "note": "It is (+1/−1) in DD-RSH-CAM. None is counted, though there may be one, in r²SCAN and HSE06.", "DD-RSH-CAM": 2.99}, {"member": "Ge", "note": "None is counted, though there may be one, in each method."}, {"member": "As", "r²SCAN": 2.15, "HSE06": 2.17, "DD-RSH-CAM": 2.55}, {"member": "Sr", "note": "None was found in HSE06 and DD-RSH-CAM. None is counted, though there may be one, in r²SCAN. At a charge of +1 the larger supercell gave no usable energy for its lowest state."}, {"member": "Y", "note": "None was found in each method."}, {"member": "Zr", "note": "None is counted, though there may be one, in each method."}, {"member": "Nb", "note": "None was found in each method."}, {"member": "Mo", "r²SCAN": 2.38, "HSE06": 2.4, "DD-RSH-CAM": 2.72}, {"member": "Ru", "r²SCAN": 1.74, "HSE06": 1.67, "DD-RSH-CAM": 2.13}, {"member": "Rh", "r²SCAN": 1.92, "HSE06": 1.85, "DD-RSH-CAM": 2.22}, {"member": "Pd", "r²SCAN": 1.43, "HSE06": 1.29, "DD-RSH-CAM": 1.57}, {"member": "Ag", "note": "It rests on a trapped carrier's orbital in r²SCAN.", "r²SCAN": 0.75, "HSE06": 0.48, "DD-RSH-CAM": 0.69}, {"member": "Cd", "note": "None was found in each method."}, {"member": "In", "note": "It is (+1/−1) in DD-RSH-CAM. None was found in r²SCAN and HSE06.", "DD-RSH-CAM": 3.04}, {"member": "Sn", "note": "None was found in each method."}, {"member": "Sb", "note": "None is counted, though there may be one, in HSE06.", "r²SCAN": 2.41, "DD-RSH-CAM": 2.76}, {"member": "Ba", "note": "None was found in each method."}, {"member": "La", "note": "None was found in each method."}, {"member": "Ce", "note": "None is counted, though there may be one, in each method."}, {"member": "Gd", "note": "None was found in each method. Its 4f electrons are held in the core."}, {"member": "Er", "note": "None was found in each method. Its 4f electrons are held in the core."}, {"member": "Hf", "note": "None was found in DD-RSH-CAM. None is counted, though there may be one, in r²SCAN and HSE06."}, {"member": "Ta", "note": "None was found in DD-RSH-CAM. None is counted, though there may be one, in r²SCAN and HSE06."}, {"member": "W", "note": "None was found in r²SCAN and HSE06.", "DD-RSH-CAM": 2.95}, {"member": "Re", "note": "None was found in each method."}, {"member": "Ir", "r²SCAN": 2.09, "HSE06": 2.11, "DD-RSH-CAM": 2.49}, {"member": "Pt", "r²SCAN": 1.7, "HSE06": 1.63, "DD-RSH-CAM": 1.95}, {"member": "Au", "note": "It rests on a trapped carrier's orbital in r²SCAN.", "r²SCAN": 1.03, "HSE06": 0.8, "DD-RSH-CAM": 1.02}, {"member": "Pb", "note": "None is counted, though there may be one, in each method."}, {"member": "Bi", "note": "None is counted, though there may be one, in r²SCAN and HSE06.", "DD-RSH-CAM": 2.9}]}, {"quantity": "formation energy from the elements at 0 K, with the Fermi level in mid-gap, in eV", "methods_and_checks": ["The guest comes from its element at 0 K, and any atom that it replaces returns to its own, so no compound limits their chemical potentials. The Fermi level is in the middle of HSE06's gap, and each method has its own lowest charge there. The elements have r²SCAN's structures and magnetic orders in each method, but for weak moments and moves worth under 0.05 eV, and any change that r²SCAN found in a larger supercell is added in each. Unless it's noted otherwise, the r²SCAN and rev-vdW-DF2 values are VASP's, shifted by our DFT code's difference from it on single points in r²SCAN. The HSE06 value comes from the same code and supercells as its levels, with no dispersion forces. The rev-vdW-DF2 value comes from single points in VASP on r²SCAN's structures and spins, at each charge within 0.5 eV of the lowest in r²SCAN. HSE06's and rev-vdW-DF2's formation energies haven't been checked against measurements."], "members": [{"member": "Li", "r²SCAN": -0.45, "HSE06": -0.26, "rev-vdW-DF2": -0.48}, {"member": "Be", "r²SCAN": 0.0, "HSE06": 0.01, "rev-vdW-DF2": -0.19}, {"member": "B", "r²SCAN": 2.62, "HSE06": 2.52, "rev-vdW-DF2": 2.19}, {"member": "C", "note": "The charge in mid-gap is 0 in r²SCAN, +1 in HSE06, 0 in rev-vdW-DF2.", "r²SCAN": 6.74, "HSE06": 6.78, "rev-vdW-DF2": 6.02}, {"member": "Na", "r²SCAN": 0.32, "HSE06": 0.63, "rev-vdW-DF2": 0.49}, {"member": "Mg", "r²SCAN": -1.12, "HSE06": -0.93, "rev-vdW-DF2": -1.03}, {"member": "Al", "r²SCAN": -0.38, "HSE06": -0.36, "rev-vdW-DF2": -0.43}, {"member": "Si", "r²SCAN": 2.2, "HSE06": 2.14, "rev-vdW-DF2": 1.93}, {"member": "P", "r²SCAN": 3.64, "HSE06": 3.78, "rev-vdW-DF2": 3.06}, {"member": "K", "r²SCAN": 1.38, "HSE06": 1.75, "rev-vdW-DF2": 1.37}, {"member": "Ca", "r²SCAN": -1.61, "HSE06": -1.33, "rev-vdW-DF2": -1.45}, {"member": "Sc", "note": "HSE06's value rests on elemental Sc, and a hybrid is poorly suited to a metal with partly filled d bands.", "r²SCAN": -1.73, "HSE06": -1.65, "rev-vdW-DF2": -1.52}, {"member": "Ti", "note": "HSE06's value rests on elemental Ti, and a hybrid is poorly suited to a metal with partly filled d bands.", "r²SCAN": -0.12, "HSE06": -0.3, "rev-vdW-DF2": 0.17}, {"member": "Cr", "note": "HSE06's value rests on elemental Cr, and a hybrid is poorly suited to a magnetic metal.", "r²SCAN": 1.13, "HSE06": 0.76, "rev-vdW-DF2": 1.67}, {"member": "Mn", "note": "HSE06's value rests on elemental Mn, and a hybrid is poorly suited to a magnetic metal.", "r²SCAN": -0.21, "HSE06": -0.77, "rev-vdW-DF2": 0.59}, {"member": "Fe", "note": "HSE06's value rests on elemental Fe, and a hybrid is poorly suited to a magnetic metal.", "r²SCAN": 1.2, "HSE06": 0.41, "rev-vdW-DF2": 1.58}, {"member": "Co", "note": "HSE06's value rests on elemental Co, and a hybrid is poorly suited to a magnetic metal.", "r²SCAN": 1.09, "HSE06": 0.18, "rev-vdW-DF2": 1.62}, {"member": "Ni", "note": "HSE06's value rests on elemental Ni, and a hybrid is poorly suited to a magnetic metal.", "r²SCAN": 1.44, "HSE06": 0.81, "rev-vdW-DF2": 1.73}, {"member": "Cu", "r²SCAN": 1.5, "HSE06": 1.35, "rev-vdW-DF2": 1.33}, {"member": "Ga", "r²SCAN": 0.38, "HSE06": 0.36, "rev-vdW-DF2": 0.32}, {"member": "Ge", "note": "The charge in mid-gap is +1 in r²SCAN, +1 in HSE06, 0 in rev-vdW-DF2.", "r²SCAN": 2.4, "HSE06": 2.48, "rev-vdW-DF2": 1.95}, {"member": "As", "r²SCAN": 2.99, "HSE06": 3.13, "rev-vdW-DF2": 2.45}, {"member": "Sr", "note": "At a charge of +1 the larger supercell gave no usable energy for its lowest state.", "r²SCAN": -1.18, "HSE06": -0.9, "rev-vdW-DF2": -0.98}, {"member": "Y", "note": "HSE06's value rests on elemental Y, and a hybrid is poorly suited to a metal with partly filled d bands.", "r²SCAN": -1.86, "HSE06": -1.72, "rev-vdW-DF2": -1.56}, {"member": "Zr", "note": "HSE06's value rests on elemental Zr, and a hybrid is poorly suited to a metal with partly filled d bands.", "r²SCAN": -0.02, "HSE06": 0.14, "rev-vdW-DF2": 0.16}, {"member": "Nb", "note": "HSE06's value rests on elemental Nb, and a hybrid is poorly suited to a metal with partly filled d bands.", "r²SCAN": 1.48, "HSE06": 1.49, "rev-vdW-DF2": 1.96}, {"member": "Mo", "note": "HSE06's value rests on elemental Mo, and a hybrid is poorly suited to a metal with partly filled d bands.", "r²SCAN": 3.02, "HSE06": 3.01, "rev-vdW-DF2": 3.42}, {"member": "Ru", "note": "The charge in mid-gap is 0 in r²SCAN, 0 in HSE06, +1 in rev-vdW-DF2. HSE06's value rests on elemental Ru, and a hybrid is poorly suited to a metal with partly filled d bands.", "r²SCAN": 3.38, "HSE06": 2.97, "rev-vdW-DF2": 3.52}, {"member": "Rh", "note": "HSE06's value rests on elemental Rh, and a hybrid is poorly suited to a metal with partly filled d bands.", "r²SCAN": 2.43, "HSE06": 2.01, "rev-vdW-DF2": 2.73}, {"member": "Pd", "note": "HSE06's value rests on elemental Pd, and a hybrid is poorly suited to a metal with partly filled d bands.", "r²SCAN": 2.48, "HSE06": 2.3, "rev-vdW-DF2": 2.42}, {"member": "Ag", "r²SCAN": 1.8, "HSE06": 1.81, "rev-vdW-DF2": 1.76}, {"member": "Cd", "r²SCAN": 0.31, "HSE06": 0.44, "rev-vdW-DF2": 0.41}, {"member": "In", "r²SCAN": 0.43, "HSE06": 0.57, "rev-vdW-DF2": 0.59}, {"member": "Sn", "note": "The charge in mid-gap is +1 in r²SCAN, +2 in HSE06, +1 in rev-vdW-DF2.", "r²SCAN": 2.12, "HSE06": 2.26, "rev-vdW-DF2": 1.84}, {"member": "Sb", "r²SCAN": 2.84, "HSE06": 3.0, "rev-vdW-DF2": 2.48}, {"member": "Ba", "r²SCAN": -0.69, "HSE06": -0.41, "rev-vdW-DF2": -0.64}, {"member": "La", "note": "HSE06's value rests on elemental La, and a hybrid is poorly suited to a metal with partly filled d bands.", "r²SCAN": -1.6, "HSE06": -1.43, "rev-vdW-DF2": -1.35}, {"member": "Ce", "r²SCAN": -1.4, "rev-vdW-DF2": -0.81}, {"member": "Gd", "note": "The 4f electrons of Gd are held in the core, in the metal too, which may move all these values alike by some tenths of an eV. Its 4f electrons are held in the core.", "r²SCAN": -1.77, "HSE06": -1.61, "rev-vdW-DF2": -1.39}, {"member": "Er", "note": "The 4f electrons of Er are held in the core, in the metal too, which may move all these values alike by some tenths of an eV. Its 4f electrons are held in the core.", "r²SCAN": -1.81, "HSE06": -1.65, "rev-vdW-DF2": -1.45}, {"member": "Hf", "note": "HSE06's value rests on elemental Hf, and a hybrid is poorly suited to a metal with partly filled d bands.", "r²SCAN": 0.06, "HSE06": 0.19, "rev-vdW-DF2": 0.23}, {"member": "Ta", "r²SCAN": 2.22, "rev-vdW-DF2": 2.61}, {"member": "W", "note": "The charge in mid-gap is +2 in r²SCAN, +1 in HSE06, +2 in rev-vdW-DF2. HSE06's value rests on elemental W, and a hybrid is poorly suited to a metal with partly filled d bands.", "r²SCAN": 4.13, "HSE06": 4.25, "rev-vdW-DF2": 4.24}, {"member": "Re", "note": "HSE06's value rests on elemental Re, and a hybrid is poorly suited to a metal with partly filled d bands.", "r²SCAN": 4.34, "HSE06": 4.28, "rev-vdW-DF2": 4.38}, {"member": "Ir", "note": "HSE06's value rests on elemental Ir, and a hybrid is poorly suited to a metal with partly filled d bands.", "r²SCAN": 3.55, "HSE06": 3.33, "rev-vdW-DF2": 3.78}, {"member": "Pt", "note": "HSE06's value rests on elemental Pt, and a hybrid is poorly suited to a metal with partly filled d bands.", "r²SCAN": 2.9, "HSE06": 2.77, "rev-vdW-DF2": 2.87}, {"member": "Au", "r²SCAN": 2.41, "HSE06": 2.42, "rev-vdW-DF2": 2.31}, {"member": "Pb", "r²SCAN": 1.86, "HSE06": 2.15, "rev-vdW-DF2": 1.84}, {"member": "Bi", "r²SCAN": 2.31, "rev-vdW-DF2": 2.09}]}, {"quantity": "its charge with the Fermi level in mid-gap", "methods_and_checks": ["Each member is one guest atom in a supercell at one k-point, corrected for the cell's size, and usually by a larger cell in r²SCAN, which in narrow gaps has four. With VASP its structures were searched for in PBEsol and relaxed in r²SCAN, with rVV10 where that is named. The hybrids HSE06 and DD-RSH-CAM, in our DFT code, start mainly from those and from each other's, and r²SCAN's levels are set against HSE06's band edges, so the three aren't independent. Spin–orbit coupling is left out. Where an element has several sites, members may be on different ones. A value that isn't settled is left out, and the members' own records have further doubts. On 104 measured levels r²SCAN was 14% of the gap off on average, which passed our mark. It missed on 3d metals on a site and in Ge. On 105 measured levels HSE06 was 13% of the gap off on average, which passed our mark. It missed on 3d metals on a site, on interstitials and in Ge. On 98 measured levels DD-RSH-CAM was 16% of the gap off on average, which passed our mark. It missed on 3d metals on a site, on interstitials, in Ge, on single acceptors, on interstitial hydrogen and on 3d metals. The tests of the method as it's run here weren't blind: the calculation, and our rules for which values count, were refined after results on those cases had been seen, though nothing was fitted to them. In earlier blind tests against measurement, all three passed our mark on hydrogen and missed it on single donors, and r²SCAN passed it on 3d metals and missed it on single acceptors. In the tallies, a charge of 0 or two equal charges count as too close to tell."], "members": [{"member": "Li", "r²SCAN": -1.0, "HSE06": -1.0, "DD-RSH-CAM": -1.0}, {"member": "Be", "r²SCAN": 0.0, "HSE06": 0.0, "DD-RSH-CAM": 0.0}, {"member": "B", "r²SCAN": 1.0, "HSE06": 1.0, "DD-RSH-CAM": 1.0}, {"member": "C", "r²SCAN": 0.0, "HSE06": 1.0, "DD-RSH-CAM": 1.0}, {"member": "Na", "r²SCAN": -1.0, "HSE06": -1.0}, {"member": "Mg", "r²SCAN": 0.0, "HSE06": 0.0, "DD-RSH-CAM": 0.0}, {"member": "Al", "r²SCAN": 1.0, "HSE06": 1.0, "DD-RSH-CAM": 1.0}, {"member": "Si", "r²SCAN": 2.0, "HSE06": 2.0, "DD-RSH-CAM": 2.0}, {"member": "P", "r²SCAN": 1.0, "HSE06": 1.0, "DD-RSH-CAM": 1.0}, {"member": "K", "r²SCAN": -1.0, "HSE06": -1.0, "DD-RSH-CAM": -1.0}, {"member": "Ca", "r²SCAN": 0.0, "HSE06": 0.0, "DD-RSH-CAM": 0.0}, {"member": "Sc", "r²SCAN": 1.0, "HSE06": 1.0, "DD-RSH-CAM": 1.0}, {"member": "Ti", "r²SCAN": 1.0, "HSE06": 1.0, "DD-RSH-CAM": 1.0}, {"member": "Cr", "r²SCAN": 0.0, "HSE06": 0.0, "DD-RSH-CAM": 0.0}, {"member": "Mn", "r²SCAN": 0.0, "HSE06": 0.0, "DD-RSH-CAM": 0.0}, {"member": "Fe", "r²SCAN": 0.0, "HSE06": 0.0, "DD-RSH-CAM": 0.0}, {"member": "Co", "r²SCAN": 0.0, "HSE06": 0.0, "DD-RSH-CAM": 0.0}, {"member": "Ni", "r²SCAN": 0.0, "HSE06": 0.0, "DD-RSH-CAM": 0.0}, {"member": "Cu", "r²SCAN": -1.0, "HSE06": -1.0, "DD-RSH-CAM": 0.0}, {"member": "Ga", "r²SCAN": 1.0, "HSE06": 1.0, "DD-RSH-CAM": 1.0}, {"member": "Ge", "r²SCAN": 1.0, "HSE06": 1.0, "DD-RSH-CAM": 1.0}, {"member": "As", "r²SCAN": 1.0, "HSE06": 1.0, "DD-RSH-CAM": 1.0}, {"member": "Sr", "note": "At a charge of +1 the larger supercell gave no usable energy for its lowest state.", "r²SCAN": 0.0, "HSE06": 0.0, "DD-RSH-CAM": 0.0}, {"member": "Y", "r²SCAN": 1.0, "HSE06": 1.0, "DD-RSH-CAM": 1.0}, {"member": "Zr", "r²SCAN": 2.0, "HSE06": 2.0, "DD-RSH-CAM": 2.0}, {"member": "Nb", "r²SCAN": 1.0, "HSE06": 1.0, "DD-RSH-CAM": 1.0}, {"member": "Mo", "r²SCAN": 1.0, "HSE06": 1.0, "DD-RSH-CAM": 1.0}, {"member": "Ru", "r²SCAN": 0.0, "HSE06": 0.0, "DD-RSH-CAM": 0.0}, {"member": "Rh", "r²SCAN": 0.0, "HSE06": 0.0, "DD-RSH-CAM": 0.0}, {"member": "Pd", "r²SCAN": 0.0, "HSE06": 0.0, "DD-RSH-CAM": 0.0}, {"member": "Ag", "r²SCAN": -1.0, "HSE06": -1.0, "DD-RSH-CAM": -1.0}, {"member": "Cd", "r²SCAN": 0.0, "HSE06": 0.0, "DD-RSH-CAM": 0.0}, {"member": "In", "r²SCAN": 1.0, "HSE06": 1.0, "DD-RSH-CAM": 1.0}, {"member": "Sn", "r²SCAN": 1.0, "HSE06": 2.0, "DD-RSH-CAM": 2.0}, {"member": "Sb", "r²SCAN": 1.0, "HSE06": 1.0, "DD-RSH-CAM": 1.0}, {"member": "Ba", "r²SCAN": 0.0, "HSE06": 0.0, "DD-RSH-CAM": 0.0}, {"member": "La", "r²SCAN": 1.0, "HSE06": 1.0, "DD-RSH-CAM": 1.0}, {"member": "Ce", "r²SCAN": 1.0}, {"member": "Gd", "note": "Its 4f electrons are held in the core.", "r²SCAN": 1.0, "HSE06": 1.0, "DD-RSH-CAM": 1.0}, {"member": "Er", "note": "Its 4f electrons are held in the core.", "r²SCAN": 1.0, "HSE06": 1.0, "DD-RSH-CAM": 1.0}, {"member": "Hf", "r²SCAN": 2.0, "HSE06": 2.0, "DD-RSH-CAM": 2.0}, {"member": "Ta", "r²SCAN": 1.0, "DD-RSH-CAM": 1.0}, {"member": "W", "r²SCAN": 2.0, "HSE06": 1.0, "DD-RSH-CAM": 1.0}, {"member": "Re", "r²SCAN": 1.0, "HSE06": 1.0, "DD-RSH-CAM": 0.0}, {"member": "Ir", "r²SCAN": 0.0, "HSE06": 0.0, "DD-RSH-CAM": 0.0}, {"member": "Pt", "r²SCAN": 0.0, "HSE06": 0.0, "DD-RSH-CAM": 0.0}, {"member": "Au", "r²SCAN": -1.0, "HSE06": -1.0, "DD-RSH-CAM": -1.0}, {"member": "Pb", "r²SCAN": 0.0, "HSE06": 0.0, "DD-RSH-CAM": 0.0}, {"member": "Bi", "r²SCAN": 1.0, "HSE06": 1.0, "DD-RSH-CAM": 1.0}], "agreement": {"all methods": {"on_each_member's_sign": {"agree": 28, "disagree": 0, "too_close_to_tell": 20}, "on_each_pair's_order": {"agree": 685, "disagree": 2, "too_close_to_tell": 440}}, "HSE06 against r²SCAN": {"on_each_member's_sign": {"agree": 29, "disagree": 0, "too_close_to_tell": 18}, "on_each_pair's_order": {"agree": 695, "disagree": 1, "too_close_to_tell": 385}, "mean_difference": 0.0213, "mean_absolute_difference_as_percent_of_the_mean_size": 9.1, "mean_absolute_difference_in_changes_between_members_as_percent_of_their_mean_size": 14.0}, "DD-RSH-CAM against r²SCAN": {"on_each_member's_sign": {"agree": 27, "disagree": 0, "too_close_to_tell": 20}, "on_each_pair's_order": {"agree": 645, "disagree": 2, "too_close_to_tell": 434}, "mean_difference": 0.0213, "mean_absolute_difference_as_percent_of_the_mean_size": 15.2, "mean_absolute_difference_in_changes_between_members_as_percent_of_their_mean_size": 23.8}}}, {"quantity": "the distance from the guest to its nearest atom at that charge, in Å", "methods_and_checks": ["It is VASP's, in the first supercell, after a search in PBEsol, and wasn't checked against measurement. Each functional relaxes from the last one's structure, and stops once it's predicted to gain under 8 meV more (16 in r²SCAN, after its first step), so distances may be a few hundredths of an Å off its own minimum, or still the last one's."], "members": [{"member": "Li", "r²SCAN": 2.46}, {"member": "Be", "r²SCAN": 2.29}, {"member": "B", "r²SCAN": 2.15}, {"member": "C", "r²SCAN": 2.21}, {"member": "Na", "r²SCAN": 2.63}, {"member": "Mg", "r²SCAN": 2.54}, {"member": "Al", "r²SCAN": 2.4}, {"member": "Si", "r²SCAN": 2.32}, {"member": "P", "r²SCAN": 2.42}, {"member": "K", "r²SCAN": 2.81}, {"member": "Ca", "r²SCAN": 2.7}, {"member": "Sc", "r²SCAN": 2.55}, {"member": "Ti", "r²SCAN": 2.5}, {"member": "Cr", "r²SCAN": 2.49}, {"member": "Mn", "r²SCAN": 2.52}, {"member": "Fe", "r²SCAN": 2.46}, {"member": "Co", "r²SCAN": 2.43}, {"member": "Ni", "r²SCAN": 2.4}, {"member": "Cu", "r²SCAN": 2.38}, {"member": "Ga", "r²SCAN": 2.42}, {"member": "Ge", "r²SCAN": 2.55}, {"member": "As", "r²SCAN": 2.55}, {"member": "Sr", "note": "At a charge of +1 the larger supercell gave no usable energy for its lowest state.", "r²SCAN": 2.81}, {"member": "Y", "r²SCAN": 2.68}, {"member": "Zr", "r²SCAN": 2.55}, {"member": "Nb", "r²SCAN": 2.56}, {"member": "Mo", "r²SCAN": 2.5}, {"member": "Ru", "r²SCAN": 2.45}, {"member": "Rh", "r²SCAN": 2.51}, {"member": "Pd", "r²SCAN": 2.5}, {"member": "Ag", "r²SCAN": 2.56}, {"member": "Cd", "r²SCAN": 2.59}, {"member": "In", "r²SCAN": 2.55}, {"member": "Sn", "r²SCAN": 2.68}, {"member": "Sb", "r²SCAN": 2.7}, {"member": "Ba", "r²SCAN": 2.91}, {"member": "La", "r²SCAN": 2.78}, {"member": "Ce", "r²SCAN": 2.76}, {"member": "Gd", "note": "Its 4f electrons are held in the core.", "r²SCAN": 2.69}, {"member": "Er", "note": "Its 4f electrons are held in the core.", "r²SCAN": 2.66}, {"member": "Hf"}, {"member": "Ta", "r²SCAN": 2.54}, {"member": "W", "r²SCAN": 2.44}, {"member": "Re", "r²SCAN": 2.43}, {"member": "Ir", "r²SCAN": 2.5}, {"member": "Pt", "r²SCAN": 2.47}, {"member": "Au", "r²SCAN": 2.49}, {"member": "Pb", "r²SCAN": 2.81}, {"member": "Bi", "r²SCAN": 2.76}]}]}